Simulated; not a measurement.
{"material": "amorphous SiO₂/largely crystalline HfO₂ with an oxide layer of 75% Zr and 25% Ga", "family": "dipole layers between amorphous silica and largely crystalline hafnia", "design": {"dopant": "Ga", "codopant": "Zr", "share": 75}, "added_cations_1e14_per_cm2": {"Ga": 1.81, "Zr": 5.44}, "method": "Learned potentials made this structure. NEP89 quenched the two films, and PET-MAD relaxed them, and then, with every mass set to 25 u, melted the middle of the stack at 5000 K, held it at 3200 K for 4.5 ps, cooled it to 1400 K in 9 ps and then to 100 K, and relaxed it. r²SCAN at 500 eV (PAW, Γ point, dipole correction) then relaxed it for up to 12 steps, towards 0.12 eV/Å. Atoms tagged 0 stayed where the potentials put them, and those tagged 2 moved as one body. The undoped stacks' and crystalline oxides' values were calculated beforehand in the DFT code, with the same PAW files. A threshold shift is the vacuum step of a blank, which is the same stack with a layer of HfO₂, less this stack's.", "check_against_measurements": "This method missed its check: for six elements, differences between mean shifts were 0.32 V off, where 0.25 was allowed and predicting no change gives 0.44. That supports a large change's direction, and not its size. The other quantities are unchecked. No measured shift was compared for Ga. No measured shift was compared for Zr.", "limits": "There is no silicon channel, gate metal or fixed charge, and the layer was put at the interface by hand. The potentials have no explicit long-range electrostatics. PET-MAD's energies favour large dipoles more than r²SCAN's do, so it probably exaggerates differences between layers. The slab's free faces can set its gap. The melt's height is fixed by an assumed volume for each oxide, which the added thickness mostly repeats.", "note": "This is one small glass. Its step scatters from glass to glass by 0.6 to 1.2 V, depending on the layer, so only the mean of many is a prediction. A state's shares are as the DFT code divides it among the atoms, and another division would give other shares.", "zero_of_the_shifts": "The blank only adds HfO₂ to HfO₂, which should shift nothing, yet its vacuum step lies 0.26 ± 0.05 V from that of the stack with no layer, for an unknown cause. So the zero of these shifts is unsure by about that much, and those from the blank were mostly more negative than the measured ones. This layer's mean shift is negative from the blank and positive from the stack with no layer, so the calculation doesn't show which way it moves a threshold.", "threshold_shift_of_all_cells_V": {"mean": -0.152, "standard_error": 0.068, "cells": 128, "mean_from_the_stack_with_no_layer": 0.113}, "r2SCAN": {"vacuum_step_hafnia_less_silica_eV": -1.067, "slab_gap_eV": 4.161, "highest_filled_state_shares": {"O": 0.95, "Si": 0.0, "Hf": 0.05, "Zr": 0.0, "Ga": 0.0}, "lowest_empty_state_shares": {"O": 0.41, "Si": 0.01, "Hf": 0.13, "Zr": 0.41, "Ga": 0.05}, "threshold_shift_V": -0.284, "largest_force_left_eV_per_angstrom": 0.102, "dopants": {"Ga": {"effective_coordination_number": 3.95, "oxygen_bond_angstrom": 1.855, "share_of_its_oxygens_on_Si": 0.29, "share_of_its_oxygens_on_Hf": 0.29}, "Zr": {"effective_coordination_number": 4.89, "oxygen_bond_angstrom": 2.066, "share_of_its_oxygens_on_Si": 0.21, "share_of_its_oxygens_on_Hf": 0.58}}, "Si_O_Si_bridges": 45, "oxygens_on_one_Si": 6, "O_O_bonds": 0}, "structure_from_the_learned_potentials": {"cell_angstrom": [10.5, 10.5, 29.0], "elements": "O O O O Si O O Si O Si O Si O O O O O Si Si O O Si Si Si O Si O O O Si O O O Si Si O O O Si O Si O O Si O Si O O Si O O O O O Si O O O O O O Si O Si Si O O O Si O O Si O O Hf O O O O O Hf O Hf Hf O O O Hf Hf O Hf Hf O O Hf Hf O O O O O O O O O Hf O O Hf Hf O O O O O O O Hf O O O Hf Hf Hf O Hf Hf O O O Hf O O O Hf O O O Hf O Hf O Hf O Zr Zr Zr O O O O O Zr O O O O O Zr O Zr Ga O O O Ga O", "tags": "11101010110011101010101001111111010100000111000000000001100111001111000111221212221211212222211111112212122121221211212111211122221221122111212211111111111111111111111", "positions_angstrom": [[2.705, 5.474, 11.514], [7.655, 8.347, 9.759], [9.876, 2.294, 12.222], [5.884, 2.443, 5.657], [0.8, 1.732, 11.712], [0.564, 1.267, 5.572], [7.282, 1.934, 12.382], [8.22, 1.629, 8.457], [8.876, 6.127, 9.645], [4.354, 5.416, 11.384], [4.979, 0.571, 7.422], [3.121, 4.092, 7.84], [6.528, 9.951, 11.74], [0.53, 9.21, 9.967], [0.736, 8.22, 12.543], [8.508, 2.124, 5.417], [9.08, 9.538, 11.63], [9.2, 8.319, 6.034], [1.51, 8.217, 9.169], [8.0, 7.351, 5.428], [5.671, 1.3, 9.756], [5.835, 0.018, 8.675], [7.666, 8.8, 11.327], [1.862, 1.843, 8.934], [3.276, 1.653, 5.788], [4.387, 7.766, 9.253], [8.455, 1.913, 10.004], [2.937, 4.973, 9.159], [0.39, 4.511, 10.414], [1.746, 5.378, 10.209], [8.342, 4.17, 11.278], [1.117, 6.743, 9.665], [7.012, 6.582, 7.705], [9.486, 5.282, 10.918], [3.934, 6.487, 6.327], [3.011, 8.477, 9.715], [9.583, 1.3, 7.654], [5.411, 6.386, 5.632], [4.66, 1.943, 6.607], [0.157, 7.94, 5.385], [6.974, 6.236, 6.104], [0.91, 0.181, 12.126], [3.208, 1.966, 9.839], [8.473, 2.575, 11.473], [1.915, 0.639, 7.842], [9.534, 1.0, 6.05], [1.792, 3.168, 7.972], [2.84, 7.321, 5.467], [8.152, 7.243, 8.665], [7.395, 0.229, 8.269], [2.162, 9.77, 5.581], [4.149, 7.168, 7.768], [7.429, 4.682, 5.786], [3.195, 5.057, 6.552], [1.643, 8.293, 5.964], [4.726, 1.575, 12.015], [4.842, 6.623, 10.336], [9.048, 9.944, 5.783], [7.467, 2.858, 7.699], [9.956, 5.954, 12.32], [4.835, 3.89, 10.822], [6.148, 0.794, 12.56], [4.41, 3.12, 7.696], [1.981, 0.748, 6.197], [4.623, 2.294, 10.504], [0.748, 1.758, 10.076], [5.365, 9.063, 9.107], [2.048, 2.417, 12.484], [7.337, 3.072, 6.091], [9.196, 7.953, 7.637], [1.437, 8.235, 7.561], [0.186, 9.362, 11.557], [9.625, 3.551, 17.696], [1.904, 8.664, 17.851], [2.21, 0.473, 23.187], [0.458, 6.871, 23.611], [4.116, 9.034, 16.637], [2.214, 9.719, 21.603], [5.447, 1.094, 17.184], [5.711, 9.727, 21.6], [9.209, 0.474, 23.185], [5.711, 7.2, 21.8], [9.331, 9.995, 19.586], [5.71, 0.476, 23.184], [9.144, 6.19, 17.745], [5.571, 3.474, 18.04], [5.71, 1.95, 21.794], [7.243, 2.236, 17.475], [7.462, 8.313, 22.083], [7.461, 4.431, 23.556], [5.71, 5.726, 23.188], [0.462, 3.059, 22.085], [3.962, 4.43, 23.56], [0.459, 3.225, 19.897], [0.415, 7.32, 18.376], [0.425, 1.935, 18.127], [7.56, 3.664, 16.116], [4.036, 6.014, 16.146], [2.307, 6.401, 14.369], [3.924, 0.738, 19.679], [0.461, 4.429, 23.557], [9.211, 7.195, 21.791], [0.413, 8.522, 19.986], [7.464, 6.873, 23.61], [7.685, 8.697, 19.921], [7.461, 3.063, 22.083], [2.211, 7.192, 21.797], [7.536, 5.826, 19.69], [3.959, 8.311, 22.087], [9.164, 4.548, 19.498], [7.461, 9.681, 23.558], [0.459, 9.679, 23.554], [5.576, 7.91, 14.589], [2.211, 1.942, 21.796], [3.7, 8.392, 19.737], [7.102, 8.869, 16.964], [3.958, 6.872, 23.615], [5.684, 4.855, 19.481], [9.212, 1.945, 21.796], [0.601, 0.542, 19.573], [3.837, 3.347, 19.94], [2.158, 4.656, 19.473], [3.96, 3.062, 22.085], [3.818, 7.355, 17.927], [9.436, 8.755, 17.925], [2.462, 9.974, 19.517], [2.21, 5.722, 23.189], [5.71, 4.478, 21.602], [3.96, 1.622, 23.611], [3.962, 9.68, 23.56], [3.969, 2.065, 18.277], [7.46, 1.624, 23.609], [9.208, 9.723, 21.6], [8.811, 1.09, 18.483], [7.543, 7.486, 18.402], [9.212, 4.472, 21.599], [0.46, 1.62, 23.615], [0.401, 5.804, 19.703], [2.37, 4.887, 15.938], [7.675, 0.83, 16.079], [9.21, 5.725, 23.183], [3.836, 5.778, 19.41], [0.462, 8.308, 22.082], [2.213, 4.471, 21.604], [9.019, 4.945, 16.084], [8.939, 9.789, 16.094], [0.321, 6.867, 13.894], [7.439, 7.489, 12.211], [2.739, 0.286, 14.677], [7.543, 3.28, 19.772], [0.113, 0.602, 16.459], [1.971, 6.101, 17.695], [3.428, 1.85, 13.79], [3.248, 3.311, 15.073], [7.876, 9.296, 14.51], [5.51, 0.614, 14.056], [4.862, 5.664, 12.894], [0.312, 8.583, 15.422], [1.778, 9.897, 16.146], [0.39, 4.995, 15.343], [5.791, 9.894, 15.817], [7.324, 7.602, 14.002], [2.178, 3.428, 17.766], [5.744, 6.699, 18.168], [8.656, 6.519, 14.811], [4.261, 6.62, 14.355], [2.323, 0.834, 17.677]]}, "structure_after_r2SCAN": {"cell_angstrom": [10.5, 10.5, 29.0], "elements": "O O O O Si O O Si O Si O Si O O O O O Si Si O O Si Si Si O Si O O O Si O O O Si Si O O O Si O Si O O Si O Si O O Si O O O O O Si O O O O O O Si O Si Si O O O Si O O Si O O Hf O O O O O Hf O Hf Hf O O O Hf Hf O Hf Hf O O Hf Hf O O O O O O O O O Hf O O Hf Hf O O O O O O O Hf O O O Hf Hf Hf O Hf Hf O O O Hf O O O Hf O O O Hf O Hf O Hf O Zr Zr Zr O O O O O Zr O O O O O Zr O Zr Ga O O O Ga O", "tags": "11101010110011101010101001111111010100000111000000000001100111001111000111221212221211212222211111112212122121221211212111211122221221122111212211111111111111111111111", "positions_angstrom": [[2.695, 5.434, 11.477], [7.664, 8.367, 9.708], [9.876, 2.315, 12.224], [5.884, 2.443, 5.657], [0.775, 1.688, 11.704], [0.564, 1.267, 5.572], [7.301, 1.902, 12.382], [8.22, 1.629, 8.457], [8.86, 6.092, 9.581], [4.345, 5.378, 11.306], [4.979, 0.571, 7.422], [3.121, 4.092, 7.84], [6.548, 9.946, 11.63], [0.517, 9.221, 9.944], [0.855, 8.136, 12.444], [8.508, 2.124, 5.417], [9.083, 9.366, 11.68], [9.2, 8.319, 6.034], [1.498, 8.218, 9.164], [8.0, 7.351, 5.428], [5.695, 1.321, 9.717], [5.835, 0.018, 8.675], [7.643, 8.742, 11.288], [1.862, 1.843, 8.934], [3.276, 1.653, 5.788], [4.373, 7.774, 9.246], [8.476, 1.868, 10.008], [2.921, 4.993, 9.136], [0.372, 4.488, 10.357], [1.721, 5.375, 10.182], [8.314, 4.137, 11.222], [1.094, 6.744, 9.654], [7.012, 6.582, 7.705], [9.454, 5.245, 10.84], [3.934, 6.487, 6.327], [2.997, 8.475, 9.718], [9.583, 1.3, 7.654], [5.411, 6.386, 5.632], [4.66, 1.943, 6.607], [0.157, 7.94, 5.385], [6.974, 6.236, 6.104], [0.808, 0.143, 12.145], [3.211, 1.945, 9.823], [8.472, 2.555, 11.46], [1.915, 0.639, 7.842], [9.534, 1.0, 6.05], [1.792, 3.168, 7.972], [2.84, 7.321, 5.467], [8.152, 7.243, 8.665], [7.395, 0.229, 8.269], [2.162, 9.77, 5.581], [4.149, 7.168, 7.768], [7.429, 4.682, 5.786], [3.195, 5.057, 6.552], [1.643, 8.293, 5.964], [4.761, 1.583, 11.94], [4.824, 6.621, 10.31], [9.048, 9.944, 5.783], [7.467, 2.858, 7.699], [9.885, 5.966, 12.207], [4.847, 3.891, 10.704], [6.16, 0.763, 12.473], [4.41, 3.12, 7.696], [1.981, 0.748, 6.197], [4.634, 2.302, 10.442], [0.749, 1.728, 10.073], [5.35, 9.07, 9.109], [2.051, 2.341, 12.442], [7.337, 3.072, 6.091], [9.196, 7.953, 7.637], [1.437, 8.235, 7.561], [0.19, 9.284, 11.544], [9.457, 3.257, 17.38], [1.775, 8.427, 17.596], [2.072, 0.18, 22.87], [0.32, 6.578, 23.294], [3.962, 8.816, 16.415], [2.076, 9.426, 21.286], [5.333, 0.863, 16.949], [5.573, 9.434, 21.283], [9.071, 0.181, 22.868], [5.573, 6.906, 21.483], [9.205, 9.708, 19.286], [5.572, 0.183, 22.867], [9.026, 5.904, 17.452], [5.43, 3.265, 17.738], [5.572, 1.656, 21.477], [7.128, 2.059, 17.211], [7.324, 8.02, 21.766], [7.323, 4.138, 23.24], [5.572, 5.433, 22.871], [0.324, 2.766, 21.768], [3.824, 4.137, 23.243], [0.313, 2.952, 19.589], [0.282, 7.062, 18.064], [0.282, 1.669, 17.833], [7.401, 3.475, 15.827], [3.966, 5.763, 15.963], [2.264, 6.262, 14.228], [3.808, 0.502, 19.38], [0.323, 4.136, 23.24], [9.073, 6.902, 21.474], [0.254, 8.23, 19.681], [7.326, 6.58, 23.293], [7.566, 8.402, 19.614], [7.323, 2.77, 21.766], [2.073, 6.899, 21.48], [7.412, 5.552, 19.389], [3.821, 8.018, 21.77], [9.036, 4.283, 19.18], [7.323, 9.388, 23.241], [0.321, 9.385, 23.237], [5.473, 7.778, 14.431], [2.073, 1.649, 21.479], [3.581, 8.15, 19.475], [6.978, 8.684, 16.738], [3.82, 6.579, 23.298], [5.544, 4.624, 19.188], [9.074, 1.652, 21.479], [0.477, 0.254, 19.26], [3.703, 3.096, 19.63], [2.025, 4.406, 19.192], [3.822, 2.769, 21.768], [3.695, 7.12, 17.69], [9.315, 8.492, 17.619], [2.354, 9.742, 19.233], [2.072, 5.429, 22.872], [5.572, 4.184, 21.285], [3.822, 1.329, 23.294], [3.824, 9.387, 23.243], [3.843, 1.834, 17.976], [7.322, 1.33, 23.292], [9.07, 9.429, 21.283], [8.709, 0.786, 18.149], [7.426, 7.218, 18.089], [9.074, 4.179, 21.282], [0.322, 1.327, 23.298], [0.261, 5.534, 19.388], [2.281, 4.662, 15.735], [7.544, 0.665, 15.809], [9.072, 5.432, 22.866], [3.703, 5.535, 19.149], [0.324, 8.015, 21.765], [2.075, 4.178, 21.287], [8.903, 4.693, 15.76], [8.821, 9.65, 15.874], [0.314, 6.78, 13.782], [7.28, 7.391, 12.052], [2.743, 0.056, 14.467], [7.426, 2.986, 19.416], [0.039, 0.394, 16.135], [1.87, 5.869, 17.439], [3.445, 1.668, 13.693], [3.249, 3.056, 15.028], [7.802, 9.104, 14.299], [5.459, 0.491, 13.917], [4.877, 5.536, 12.815], [0.219, 8.344, 15.233], [1.726, 9.671, 15.899], [0.326, 4.823, 15.098], [5.663, 9.696, 15.623], [7.213, 7.413, 13.844], [2.018, 3.205, 17.482], [5.617, 6.469, 17.912], [8.506, 6.316, 14.633], [4.189, 6.467, 14.238], [2.208, 0.607, 17.394]]}, "run_times": ["melt and quench of 2 cells with the learned potential PET-MAD, 64 runs (167 atoms): 3,161 to 8,061 s each on 4 vCPUs (AMD EPYC).", "r²SCAN relaxation, 128 runs (167 atoms): 102 to 1,540 s each on 16 vCPUs (AMD EPYC, Intel Xeon).", "HSE06 single point, 4 runs (167 atoms): 429 to 644 s each on 16 vCPUs (AMD EPYC)."]}